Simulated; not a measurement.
{"formula": "Sc4Pt3In", "space_group": "P4/mmm", "property": "electric field gradients and quadrupole couplings", "method": {"name": "r²SCAN", "program": "dft", "known_error": "In our tests on 74 crystals, 83 quadrupole couplings of various elements lay typically 10% from the measured ones, and within 25% four times in five, though small ones can be far off."}, "notes": ["Spin–orbit coupling is left out, which can move the gradients at and beside Pt and In. In our tests it moved some heavy elements' by next to nothing, and Bi's in Bi₂Se₃ by over half."], "caution": "Some of these results are doubtful; see the notes after them.", "structure": {"cell": {"a": 4.7, "c": 6.783}, "sites": [["Sc", "4i", 0, 0.5, 0.2362], ["Pt", "1a", 0, 0, 0], ["Pt", "1b", 0, 0, 0.5], ["Pt", "1c", 0.5, 0.5, 0], ["In", "1d", 0.5, 0.5, 0.5]], "relaxed_in": "r²SCAN", "starting_structure": "a calculated one from the Alexandria database"}, "values": {"sites": null}, "ground_state": {"method": "r²SCAN", "program": "dft", "energy_above_hull_meV_per_atom": 66, "magnetic_order": "none"}, "notes_on_the_results": {"notes": ["The gradients are for atoms at rest. Vzz is the tensor's principal value of largest size, in 10²¹ V/m², and η its asymmetry. A site's number counts its element's sites in the structure's order. None is given as a value, since a gradient at Pt didn't settle.", "The gradient at Pt1 didn't settle, since its Vzz of about +1.74 changes by 0.54 on a coarser mesh of k-points.", "At Pt2, Vzz = +8.11 along c and η = 0.", "At Pt3, Vzz = −5.54 along c and η = 0. A coarser mesh of k-points changes it by 7%.", "By Löwdin's projections, Pt2's d orbitals hold 9.02 electrons, and dxy + dx²−y² − (dxz + dyz)/2 − dz² is −0.03, with z along the axis of Vzz; Pt3's d orbitals hold 9.01 electrons, and dxy + dx²−y² − (dxz + dyz)/2 − dz² is +0.02, with z along the axis of Vzz. These counts move charge from anions to cations, so they compare only between sites with like neighbours, and to about 0.03 electron. A positive imbalance makes Vzz more positive, but uneven p orbitals, which aren't counted, often outweigh it.", "Vzz at other sites: Sc −0.83, In −0.95. Vzz at In is unsure, since it changes much with the k-points.", "At another element's site that isn't called unsure, a coarser mesh of k-points may change the gradient by up to a quarter, or by 0.04 × 10²¹ V/m² where it is small."]}, "run_times": {"this_property": ["r²SCAN single point with electric field gradients (8 atoms, 2,592 k-points, 800 eV cutoff): 33 s on 16 vCPUs (AMD EPYC).", "r²SCAN single point with electric field gradients (8 atoms, 1,200 k-points, 800 eV cutoff): 61 s on 4 vCPUs (AMD EPYC).", "r²SCAN single point (8 atoms, 576 k-points): 23 s on 4 vCPUs (AMD EPYC).", "Together these used 14 vCPU-minutes."]}}